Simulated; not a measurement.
{"formula": "Ca4ScZn5", "space_group": "P4/mmm", "property": "surface energy and work function", "of": {"face": "(1 1 0)", "termination": "Ca4ScZn5, with Ca4ScZn5 at 2.52 Å beneath it as cut"}, "method": {"name": "r²SCAN on a slab", "program": "dft", "known_error": "In our r²SCAN tests, work functions were 0.2 eV too low on average and up to 0.7 (37 faces of 16 crystals), and five elements' mean surface energies within 21% of measurement; compounds' are untested."}, "notes": ["The surface stress is rough: in our test on one face of a metal, it went from 0.8 to 1.9 N/m with the mesh and the thickness.", "The cut breaks 17.6 Ca–Zn (3.13 to 3.21 Å), 8.8 Ca–Ca (3.57 Å), 4.4 Sc–Zn (2.90 Å) and 2.2 Sc–Sc (3.57 Å) bonds per nm², for the two new faces together.", "The slab is bare and stoichiometric. A learned potential (PET-OMat) chose its cut and starting positions, from which r²SCAN relaxed it. A reconstruction may have been missed, and no other thickness was tried."], "structure": {"cell": {"a": 3.568, "c": 18.064}, "sites": [["Ca", "2g", 0, 0, 0.1893], ["Ca", "2g", 0, 0, 0.3965], ["Sc", "1a", 0, 0, 0], ["Zn", "1d", 0.5, 0.5, 0.5], ["Zn", "2h", 0.5, 0.5, 0.0791], ["Zn", "2h", 0.5, 0.5, 0.2943]], "relaxed_in": "r²SCAN", "starting_structure": "a calculated one from the Alexandria database", "slab": {"atoms": 50, "thickness_A": 12.6, "surface_cell": {"a": 5.05, "b": 18.06, "gamma": 90.0}}}, "values": {"surface_energy_J_per_m2": 0.82, "work_function_eV": 3.2, "tensile_surface_stress_averaged_over_directions_N_per_m": 0.7, "outer_atoms_move_out_from_slab_middle_A": {"Ca": 0.2, "Sc": -0.29, "Zn": -0.19}}, "ground_state": {"method": "r²SCAN", "program": "dft", "energy_above_hull_meV_per_atom": 29, "magnetic_order": "none"}, "run_times": {"this_property": ["The learned potential PET-OMat, first guess at the structure, which DFT may not use (10 atoms): 8 s on 4 vCPUs (AMD EPYC).", "The learned potential PET-OMat, screening and relaxations of candidate slabs, 3 runs (at most 112 atoms): from 35 s (1 face) to 4.7 min (15 faces) on 16 vCPUs (AMD EPYC), summing to 6.0 min.", "r²SCAN relaxation in a fixed cell, 5 runs (cell with vacuum): from 17 s (10 atoms, 121 k-points, 4 steps) to 2.1 min (30 atoms, 22 k-points, 4 steps) on 16 vCPUs, summing to 5.3 min.", "r²SCAN single point, 6 runs: from 18 s (10 atoms, 1,024 k-points) to 43 s (30 atoms, 48 k-points, cell with vacuum) on 16 vCPUs, summing to 3.1 min.", "r²SCAN single point, 2 runs (10 atoms, 256 k-points, cell with vacuum): 51 to 53 s each on 4 vCPUs (Intel Xeon).", "Together these used 4.0 vCPU-hours.", "These runs were for 5 cuts of its faces together."]}}